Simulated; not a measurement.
{"formula": "PtAs2", "space_group": "Pa-3", "property": "spin–orbit splittings at the band edges", "method": {"name": "r²SCAN with spin–orbit coupling", "program": "dft", "known_error": "In our tests on 11 semiconductors with no atom heavier than tellurium, r²SCAN's split-off energies were typically 5% under the measured ones (in Carrier and Wei, arXiv:cond-mat/0403409), while its gaps are usually too narrow, and its spin splittings have had only one test against measurement (Sakano et al., arXiv:1205.3005)."}, "notes": ["The bands, and so the gap, were made self-consistent with spin–orbit coupling, with no atom moved.", "The crystal has an inversion, which with time reversal keeps every level twofold, so no band's spins are split.", "Coordinates of k are in the reciprocal axes of the conventional cell."], "caution": "The crystal's structure or ground state is in some doubt; see the notes after the results.", "structure": {"cell": {"a": 6.009}, "sites": [["Pt", "4a", 0, 0, 0], ["As", "8c", 0.384, 0.384, 0.384]], "relaxed_in": "r²SCAN", "starting_structure": "a measured one from the Crystallography Open Database"}, "values": {"r²SCAN_gap_without_the_coupling_eV": 0.36, "r²SCAN_gap_with_the_coupling_eV": 0.38, "valence_top_at": "near k = (0.38, 0, 0.36)", "conduction_bottom_at": "R", "valence_spin_splitting_meV": 0, "valence_spin_splitting_coefficient_α_eV_Å": 0, "conduction_spin_splitting_meV": 0, "conduction_spin_splitting_coefficient_α_eV_Å": 0}, "measured": ["Measured: band gap 0.8 eV (thermal gap).", "Measured: band gap 0.5 eV (ceramic, thermal gap, approximate, resistivity vs temperature).", "Measured: band gap 0.5 eV."], "ground_state": {"method": "r²SCAN", "program": "dft", "energy_above_hull_meV_per_atom": 0, "magnetic_order": "none"}, "notes_on_the_results": {"notes": ["Without the coupling, neither edge is a threefold level that lies clear of the other bands, so no split-off energy is given.", "The remaining notes are on the crystal's structure and ground state.", "In r²SCAN, a gap as narrow as this crystal's is often half the real one, or less."]}, "run_times": {"this_property": ["r²SCAN+SOC single point with band energies (12 atoms, 5×5×5 k-mesh, with a search for the band edges): 2.9 min on 16 vCPUs (AMD EPYC)."]}}